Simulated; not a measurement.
{"step": "H2* → 2 H*", "covered_by": "I*, 4 in the cell, or 2.9 a nm²", "face": "Al₃Ta(110)", "about": "Part of a network of reactions for the thermal atomic layer deposition of Al3Ta on itself. The slab was cut from the crystal at rev-vdW-DF2's lattice (a = 3.846, c = 8.550 Å), and is 8.1 Å thick, with its lowest 57% of atoms held and Al outermost. In rev-vdW-DF2 it had the lowest surface energy of 23 endings of 9 low-index faces that aren't polar, each in its smallest cell, at chemical potentials midway between those of the film's equilibria with its two neighbouring solids. In rev-vdW-DF2's tests of this slab with Cl, CO and an adatom, a finer k-mesh than the energies' moved an energy of adsorption by up to 0.01 eV (0.7%), a wider cell (where the site was the same) by 0.01 eV (0.6%), and more held layers by 0.04 eV (2.3%), where the percentages are of those energies' mean size.", "method": "Plane-wave PAW DFT in our DFT code. rev-vdW-DF2 made the structures and vibrations, from starts that learned potentials proposed, and r²SCAN+rVV10, optB88-vdW and RPBE are single points on those structures. optB88-vdW is close kin to rev-vdW-DF2, so their agreement shows little. RPBE has no dispersion, so it binds large fragments too weakly, to the slab and to each other. A star marks what is adsorbed. Energies are electronic, with no zero-point energy unless they say so. PET-MAD ran with D3 dispersion. The slab is Al66Ta18, with its lowest 48 atoms held, in a cell of 1.40 nm² by 25 Å, with a dipole correction. Its k-mesh is 2×2 shifted for structures and 3×3 for energies, which are extrapolated from a Gaussian smearing of 0.2 eV. Each energy had a search for lower electronic states. rev-vdW-DF2's also tested for a magnet, and the other methods have spin only where it found one. In a bond or a structure the slab's atoms are marked (s) and the layer's (l), and z is from the slab's highest atom under the layer alone. Atoms count as bonded within 1.22 times the sum of their covalent radii plus 0.1 Å, and hollows of different stacking aren't told apart. Wavenumbers are with the slab held still, so by the reduced mass the stretch of a bond to one of its atoms is too low, by up to about half where that atom is much the lighter. The layer is held still too, so the stretch of a heavy atom's bond to one of its light atoms can be several times too low. The layer's copies are spectators, and whatever the equation names is added to them. Every structure has that same count, which stay whole on the slab but are arranged anew, and its energy is taken against the layer alone, as its own search arranged it, which needn't be the lowest way. What is added can squeeze the spectators into the rest of a small cell, which can cost more than on a wide face at this coverage. Only a metal atom that is added, bare or in a complex, may bond to spectators, and not if one of its ligands is their like. Any other bond to one counts as another species, and so as another step. Whether such a layer would form, or last at a process's temperature, isn't tested here. Each reactant and product is at its lowest found, in a cell of its own with the whole layer. But H2* was sought by landing the free molecule, so a lower form may lie behind a barrier. A path may pass through such a form, and the values still count from the given one.", "the_layer_alone_in_rev-vdW-DF2": {"copies_by_their_bonds": {"I to 2 Al": 4}}, "search": "The learned potential PET-MAD began 18 scans and 40 guesses with the bonds half made, tried tops in 80 further arrangements of the spectators, and refined the lowest. DFT tried 3 of its lowest paths, and a lower one may exist. Moves between sites, of the spectators too, are taken to be faster than the step.", "known_errors": ["Against 15 barriers of small molecules on Ru, Rh, Ir and NiAl, derived from measurements (three are those of functionals that match molecular beams, one of them RPBE), the mean absolute error was 0.41 eV (46% of the mean size) in rev-vdW-DF2, 0.50 (55%) in r²SCAN+rVV10, 0.35 (39%) in optB88-vdW and 0.16 (18%) in RPBE. On average rev-vdW-DF2 put the 7 from the gas 0.56 eV (77%) too low, the 5 splittings on the surface 0.29 eV (31%) too low and the 3 recombinations 0.28 eV (22%) too high. In rev-vdW-DF2, 29 differences between them of over 0.2 eV (0.87 on average) were 58% off, and 86% had the right sign. So rev-vdW-DF2 missed our pass mark (0.2 eV and 25%, with differences under 50% off and 85% right in sign). RPBE met it. Trends between faces are barely tested. No measured case had a halogen, a precursor or a large ligand, or was on Mo or a silicide.", "That check is of clean faces. Among spectators only two values were checked, water's binding among O on Ru and CO's barrier to burning among O on Rh (with 0.44 of a layer, against the measured 0.5), and the mean absolute error was 0.18 eV (20% of the mean size) in rev-vdW-DF2, 0.33 (37%) in r²SCAN+rVV10, 0.18 (21%) in optB88-vdW and 0.27 (30%) in RPBE. These are too few for a pass.", "A lower arrangement may exist. A fragment that is no step's reactant has seldom had such a start.", "Of 161 random states and tops on covered faces, a search twice as long from another seed found one lower by over 0.1 eV for 29 (18%), by 1.12 eV at most, and only a higher one for 25. It found one for 1 of the 2 that had none.", "In 14 random cases with no spin in the narrower cells, VASP's r²SCAN+rVV10 gave the saddles' heights over their two ends within 0.008 eV of this program's on average (1.0% of their mean size), and 0.04 eV at worst."], "outcome": "The top is a saddle that was converged on DFT's forces, with a negative curvature along its mode. DFT relaxations from its two sides gave the structures before and after it. Those could stop at 0.05 eV/Å, so either may be a shelf and no true minimum. The saddle's mode hardly changes the reacting H–H distance, so it's mainly another motion, such as a turn, a slide or an approach to the slab.", "top_above_the_reactants_eV": {"covered": {"rev-vdW-DF2": 0.71, "r²SCAN+rVV10": 0.73, "optB88-vdW": 0.74, "RPBE": 0.82, "range": "0.11 eV, 15% of their mean size (0.03 eV without RPBE)"}, "clean": {"rev-vdW-DF2": 1.0, "r²SCAN+rVV10": 1.01, "optB88-vdW": 1.03, "RPBE": 1.08}}, "top_above_the_free_molecule_eV": {"covered": {"rev-vdW-DF2": 0.65, "r²SCAN+rVV10": 0.68, "optB88-vdW": 0.66, "RPBE": 0.85, "range": "0.20 eV, 28% of their mean size (0.03 eV without RPBE)", "signs": "agree"}, "clean": {"rev-vdW-DF2": 0.94, "r²SCAN+rVV10": 0.95, "optB88-vdW": 0.96, "RPBE": 1.09}}, "top_above_the_products_eV": {"covered": {"rev-vdW-DF2": 1.25, "r²SCAN+rVV10": 1.36, "optB88-vdW": 1.17, "RPBE": 1.27, "range": "0.19 eV, 15% of their mean size (0.19 eV without RPBE)"}, "clean": {"rev-vdW-DF2": 0.82, "r²SCAN+rVV10": 0.85, "optB88-vdW": 0.86, "RPBE": 0.8}}, "reaction_energy_eV": {"covered": {"rev-vdW-DF2": -0.54, "r²SCAN+rVV10": -0.63, "optB88-vdW": -0.43, "RPBE": -0.45, "range": "0.20 eV, 39% of their mean size (0.20 eV without RPBE)", "signs": "agree"}, "clean": {"rev-vdW-DF2": 0.18, "r²SCAN+rVV10": 0.15, "optB88-vdW": 0.17, "RPBE": 0.28}}, "rise_of_the_top_from_the_clean_face_eV": {"rev-vdW-DF2": -0.29, "r²SCAN+rVV10": -0.27, "optB88-vdW": -0.3, "RPBE": -0.24, "range": "0.06 eV, 22% of their mean size (0.03 eV without RPBE)", "signs": "agree"}, "rates": {"about": "By transition-state theory, at kT/h over the highest in free energy of the top and the two sides, with no tunnelling, diffusion or count of equivalent paths. Where two fragments meet, a constant is per site, and is to be multiplied by both coverages. The adsorbate's atoms vibrate harmonically on a rigid slab, with imaginary modes and those under 50 cm⁻¹ raised to that, which understates the entropy of what is loosely bound. They leave out the layer's own vibrations and the entropy of its arrangements.", "°C": [200, 300, 400], "forward": {"rev-vdW-DF2_zero_point_change_to_the_top_eV": 0.03, "rev-vdW-DF2_prefactor_over_the_top_at_300_°C_per_s": "8.4e+10", "log10_rate_constant_per_s": {"rev-vdW-DF2": [3.1, 4.4, 5.3], "r²SCAN+rVV10": [2.9, 4.2, 5.1], "optB88-vdW": [2.8, 4.1, 5.1], "RPBE": [1.9, 3.4, 4.5], "range": [1.2, 1.0, 0.8], "range_without_RPBE": [0.3, 0.3, 0.2]}}, "backward": {"rev-vdW-DF2_zero_point_change_to_the_top_eV": 0.05, "rev-vdW-DF2_prefactor_over_the_top_at_300_°C_per_s": "5.4e+12", "log10_rate_constant_per_s": {"rev-vdW-DF2": [-1.1, 1.3, 3.1], "r²SCAN+rVV10": [-2.4, 0.3, 2.2], "optB88-vdW": [-0.3, 2.0, 3.6], "RPBE": [-1.4, 1.1, 2.9], "range": [2.1, 1.7, 1.4], "range_without_RPBE": [2.1, 1.7, 1.4]}}, "from_the_gas": {"about": "Of an ideal gas that is trapped at every collision, and then either leaves or takes this step, on 15 sites a nm². It assumes a free way to where the path begins, which may be a ready hole in the layer, so the real chance may be orders of magnitude lower.", "collisions_per_site_and_s_at_10_Pa": [57000.0, 52000.0, 48000.0], "log10_chance_per_collision_if_the_way_in_is_free": {"rev-vdW-DF2": [-8.6, -7.3, -6.3], "r²SCAN+rVV10": [-9.0, -7.6, -6.6], "optB88-vdW": [-8.8, -7.4, -6.4], "RPBE": [-10.8, -9.1, -7.8], "range": [2.2, 1.8, 1.5], "range_without_RPBE": [0.4, 0.3, 0.3]}}}, "in_rev-vdW-DF2": {"apart": {"H2*": "it lies clear of the slab", "H*": "H to 1 Ta"}, "along_the_path": {"before": {"eV_against_the_top_on_the_structures_mesh": -0.66, "parting_H1–H2_Å": 0.75, "bonded": "it lies clear of the slab"}, "top": {"eV_against_the_top_on_the_structures_mesh": 0.0, "parting_H1–H2_Å": 0.78, "bonded": "no bond to the slab"}, "after": {"eV_against_the_top_on_the_structures_mesh": -0.81, "parting_H1–H2_Å": 1.95, "bonded": "H to 2 Al and 1 Ta (×2)"}}, "at_the_top": {"bonds_to_the_slab_Å": "none, and the nearest contact is 2.43 Å", "own_bonds_Å": {"H1–H2": 0.78}, "bader_charge_e": -0.1, "bader_charges_e": {"H1": -0.09, "H2": -0.0}, "work_function_eV": {"the_layer_alone": 4.75, "with_it": 4.75}, "wavenumbers_cm-1": "543i 212 332 516 570 3738", "to_the_nearest_spectators_Å": ["H2–I(l) 2.69", "H1–I(l) 3.42", "H1–I(l) 5.92"], "structure_Å": "H1 0.00 0.00 1.13; H2 0.24 -0.67 1.45; I(l) 0.13 -3.19 2.37; I(l) 2.78 1.51 2.42; I(l) 0.12 5.77 2.43"}}, "notes": ["The two faces' tops are bound in unlike ways, so their difference includes a change of path."], "run_times": ["a search for a fragment's layers with the learned potential PET-MAD (102 atoms): 1,970 s on 16 vCPUs (AMD EPYC).", "anneals by molecular dynamics, and relaxations with a learned potential, and not DFT (88 atoms): 87 s on one shared H100.", "relaxations with a learned potential, and not DFT (88 atoms): 1 s on one shared H100.", "rev-vdW-DF2 relaxation of a slab in our DFT code, 4 runs (88 atoms): 58 to 90 s each on 16 vCPUs (AMD EPYC).", "rev-vdW-DF2 single point on a slab in our DFT code, with a search for lower electronic states, 3 runs (88 to 90 atoms): 101 to 379 s each on 16 vCPUs (AMD EPYC, Intel Xeon).", "a search for a fragment's poses with the learned potential PET-MAD (86 atoms): 102 s on 16 vCPUs (AMD EPYC).", "a search for a step's saddles with the learned potential PET-MAD, 2 runs (86 to 90 atoms): 998 to 2,529 s each on 16 vCPUs (AMD EPYC, Intel Xeon).", "a search for a fragment's poses among spectators with the learned potential PET-MAD (90 atoms): 159 s on 16 vCPUs (Intel Xeon).", "rev-vdW-DF2 search for a saddle and its ends in our DFT code, with the learned potential PET-MAD choosing the steps (90 atoms): 975 s on 16 vCPUs (AMD EPYC).", "r²SCAN+rVV10 single point on a slab in our DFT code, with a search for lower electronic states, 2 runs (88 to 90 atoms): 188 to 373 s each on 16 vCPUs (AMD EPYC, Intel Xeon).", "optB88-vdW single point on a slab in our DFT code, with a search for lower electronic states, 2 runs (88 to 90 atoms): 68 to 77 s each on 16 vCPUs (AMD EPYC, Intel Xeon).", "RPBE single point on a slab in our DFT code, with a search for lower electronic states, 2 runs (88 to 90 atoms): 37 to 53 s each on 16 vCPUs (AMD EPYC).", "rev-vdW-DF2 force constants of an adsorbate by finite differences in our DFT code (90 atoms): 563 s on 16 vCPUs (Intel Xeon)."]}